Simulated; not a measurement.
{"formula": "Eu(BF4)2", "space_group": "C2/m", "property": "Mössbauer parameters", "of": {"nucleus": "151Eu"}, "method": {"name": "r²SCAN", "program": "dft", "known_error": "In our tests its isomer shifts missed 26 measured ones by 1.3 mm/s on average, of a range of 14."}, "notes": ["The parameters are for atoms at rest. Velocities are for the γ ray of 21.54 keV. The coupling is eQVzz, for the ground level's tabulated quadrupole moment Q of +903 mb (Stone, IAEA, INDC(NDS)-0833, 2021).", "The isomer shift is against EuF₃, from the density at the nucleus by a straight line that is fitted to the measured shifts of 26 sites. It spreads the shifts of Eu(II) about half as widely again as they are measured. For Eu(III) it has held only in oxides and a fluoride. Beside Cl and Br, r²SCAN left that ion partly divalent, and its shift 4 mm/s too low. We haven't compared this nucleus's calculated couplings with measured ones.", "Spin–orbit coupling is left out, which can move the gradients at and beside Eu. In our tests it moved some heavy elements' by next to nothing, and Bi's in Bi₂Se₃ by over half.", "The gradients are those of the magnetic state, whose order, uneven filling of the orbitals or slight distortion can give a site a gradient or an asymmetry that the structure's symmetry forbids.", "The remaining notes are on the crystal's structure and ground state.", "r²SCAN can make the volume of a compound of divalent Eu 5% too small.", "Going by its formulas, the lowest mixture of competing phases holds more trivalent Eu than the crystal does. r²SCAN binds that ion too weakly, and so puts the crystal too low against that mixture, by up to about 20 meV per atom.", "r²SCAN puts europium's filled 4f states too high, so the real gap may be much wider than r²SCAN's.", "r²SCAN can choose the wrong magnetic order, or give one to a crystal that really has none."], "caution": "The crystal's structure or ground state is in some doubt; see the notes after the results.", "values": {"sites": {"Eu": {"isomer_shift_mm_per_s": -17.1, "quadrupole_coupling_mm_per_s": -17.2, "Vzz_1e21_V_per_m2": -13.7, "asymmetry": 0.71, "Vzz_axis": "along a"}}}, "structure": {"cell": {"a": 11.954, "b": 4.895, "c": 4.647, "beta": 111.43}, "sites": [["Eu", "2a", 0, 0, 0], ["B", "4i", 0.347, 0, 0.3979], ["F", "4i", 0.2227, 0, 0.3151], ["F", "4i", 0.403, 0, 0.7241], ["F", "8j", 0.1165, 0.2658, 0.716]], "relaxed_in": "r²SCAN", "starting_structure": "a calculated one, made by putting other elements into a structure from the Materials Project or the Crystallography Open Database and relaxing it with the learned potential PET-OMat"}, "ground_state": {"method": "r²SCAN", "program": "dft", "energy_above_hull_meV_per_atom": 0, "magnetic_order": "ferromagnetic", "kind_of_order_is_decided_in_this_method": false}, "notes_on_the_results": {"notes": ["No hyperfine field is given, since in our tests at Eu and Gd its contact part was 3 to 8 times the whole measured field.", "The remaining notes are on the crystal's structure and ground state.", "The magnetic order is undecided, since the lowest states are too close to rank with confidence.", "The gap depends on the order: in r²SCAN and on the same k-points, another state, with opposed spins and no net moment, has a gap that is 0.14 eV wider."]}, "run_times": {"this_property": ["r²SCAN single point with electric field gradients (11 atoms, 336 k-points, spin-polarised): 30 s on 16 vCPUs (Intel Xeon)."]}}